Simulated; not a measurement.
{"formula": "CsN2H5S2O6", "space_group": "P2_12_12_1", "property": "one free layer's structure and bands, and the energy to peel it off the crystal", "method": {"name": "r²SCAN+rVV10, with HSE06 for the gap that is marked so", "program": "dft", "known_error": "In our tests its exfoliation energies lay within the wide scatter of measurements for three crystals and 35% under the one measurement for a fourth, the gaps of 11 monolayers were on average a fifth narrower than tunnelling spectra give on a substrate (which itself narrows them), and the ionisation energies of three dichalcogenides were within 0.15 eV of the usual values on a substrate, so that with the narrow gaps their affinities came out 0.4 to 0.6 eV too large, while wide-gap BN's ionisation energy was 1.5 eV too small. Those tests were all without HSE06."}, "notes": ["Energies are for each Å² that the layer has in the crystal.", "The layers touch through hydrogen atoms and may be held by hydrogen bonds, which hold none of the crystals in our tests.", "The layer's values leave out spin–orbit coupling.", "The shortest contact between the crystal's layers is H–O.", "The layer was relaxed with about 14 Å of vacuum between its images, keeping its symmetry, and wasn't tested for distortions or unstable vibrations. Its cell is converged to about 0.3% by its stress, with any steps made between relaxations in fixed cells.", "The space group and the ground state are the bulk crystal's, as are the sizes of the errors in the later notes, though their warnings about the method hold for the layer too.", "The remaining notes are on the crystal's structure and ground state.", "The gap in r²SCAN+rVV10 is typically 20 to 30% too narrow, by our tests."], "caution": "Some of these results are doubtful; see the notes after them.", "structure": {"free_layer": {"layer_group_in_its_standard_setting": "p2_111", "cell": {"a": 5.229, "b": 5.604, "gamma": 90.0}, "columns": ["element", "x", "y", "height_Å"], "atoms": [["Cs", 0.3899, 0.5094, -2.256], ["Cs", 0.6101, 0.0094, 2.256], ["N", 0.9719, 0.0405, -5.238], ["N", 0.0674, 0.0008, -0.595], ["N", 0.9326, 0.5008, 0.595], ["N", 0.0281, 0.5405, 5.238], ["H", 0.8607, 0.0005, -6.048], ["H", 0.9995, 0.2207, -5.178], ["H", 0.884, 0.9812, -4.372], ["H", 0.2496, 0.0076, -0.965], ["H", 0.043, 0.8452, -0.072], ["H", 0.957, 0.3452, 0.072], ["H", 0.7504, 0.5076, 0.965], ["H", 0.116, 0.4812, 4.372], ["H", 0.0005, 0.7207, 5.178], ["H", 0.1393, 0.5005, 6.048], ["S", 0.2849, 0.8877, -5.288], ["S", 0.8488, 0.0099, -1.795], ["S", 0.1512, 0.5099, 1.795], ["S", 0.7151, 0.3877, 5.288], ["O", 0.3947, 0.971, -6.517], ["O", 0.2037, 0.6421, -5.236], ["O", 0.3974, 0.9825, -4.079], ["O", 0.8811, 0.8082, -2.711], ["O", 0.8913, 0.2376, -2.464], ["O", 0.6092, 0.9983, -1.041], ["O", 0.3908, 0.4983, 1.041], ["O", 0.1087, 0.7376, 2.464], ["O", 0.1189, 0.3082, 2.711], ["O", 0.6026, 0.4825, 4.079], ["O", 0.7963, 0.1421, 5.236], ["O", 0.6053, 0.471, 6.517]], "relaxed_in": "r²SCAN+rVV10"}, "bulk_crystal": {"cell": {"a": 5.164, "b": 6.158, "c": 24.37}, "sites": [["Cs", "4a", 0.0908, 0.025, 0.3434], ["N", "4a", 0.0183, 0.9932, 0.5411], ["N", "4a", 0.0646, 0.4948, 0.7671], ["H", "4a", 0.041, 0.6378, 0.7465], ["H", "4a", 0.0664, 0.0586, 0.5796], ["H", "4a", 0.0799, 0.8332, 0.5382], ["H", "4a", 0.0956, 0.087, 0.5097], ["H", "4a", 0.2505, 0.4849, 0.7813], ["S", "4a", 0.1444, 0.9819, 0.6817], ["S", "4a", 0.178, 0.4962, 0.4661], ["O", "4a", 0.0973, 0.1612, 0.6428], ["O", "4a", 0.1045, 0.9961, 0.2088], ["O", "4a", 0.0972, 0.7705, 0.657], ["O", "4a", 0.0865, 0.6497, 0.4262], ["O", "4a", 0.1241, 0.27, 0.4538], ["O", "4a", 0.1365, 0.5538, 0.5231]], "relaxed_in": "r²SCAN+rVV10", "starting_structure": "a measured one from the Crystallography Open Database"}}, "values": {"exfoliation_energy_meV_per_Å2": null, "exfoliation_energy_without_relaxing_the_layer_meV_per_Å2": 55.1, "layer_band_gap_eV": null, "layer_spacing_in_the_crystal_Å": 12.18, "shortest_contact_between_layers_Å": 1.77}, "ground_state": {"method": "r²SCAN+rVV10", "program": "dft", "energy_above_hull_meV_per_atom": 58, "magnetic_order": "none"}, "notes_on_the_results": {"notes": ["As the free layer relaxes it breaks or forms bonds (Cs–O goes from 4.34 to 3.22 Å), so it's no longer the crystal's layer. So the relaxed layer's figures are unreliable, and none is given as a value. Its structure is given as its runs left it.", "The layer changes its shape when it's freed, with atoms moving by up to 1.1 Å.", "Where the edges lie is less sure than the gap, since other valleys may come close.", "In HSE06, by the DFT code, at the same positions and without spin–orbit coupling, the layer's gap is 6.47 eV, direct or nearly so. The crystal's gap in HSE06 is 7.09 eV."]}, "run_times": {"this_property": ["r²SCAN+rVV10 single point, 12 runs: from 12 s (32 atoms, 20 k-points, cell with vacuum) to 42 s (64 atoms, 40 k-points) on 16 vCPUs (AMD EPYC), summing to 5.9 min.", "r²SCAN+rVV10 relaxation in a fixed cell, 10 runs: from 30 s (32 atoms, 20 k-points, cell with vacuum, 11 steps) to 94 s (64 atoms, 40 k-points, 12 steps) on 16 vCPUs (AMD EPYC), summing to 7.7 min.", "r²SCAN+rVV10 single point with band energies, 2 runs (32 atoms, 20 k-points, cell with vacuum): 18 s (bands at 10 k-points) and 30 s (bands at 41 k-points) on 16 vCPUs (AMD EPYC).", "HSE06 single point, 2 runs (12 k-points): 23 s (32 atoms, cell with vacuum) and 36 s (64 atoms) on 32 vCPUs (AMD EPYC).", "Together these used 4.4 vCPU-hours."]}}